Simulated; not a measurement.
{"formula": "Cs4(SH)2Se", "space_group": "I4/mmm", "property": "spin–orbit splittings at the band edges", "method": {"name": "r²SCAN with spin–orbit coupling", "program": "dft", "known_error": "In our tests on 11 semiconductors with no atom heavier than tellurium, r²SCAN's split-off energies were typically 5% under the measured ones (in Carrier and Wei, arXiv:cond-mat/0403409), while its gaps are usually too narrow, and its spin splittings have had only one test against measurement (Sakano et al., arXiv:1205.3005)."}, "notes": ["The bands, and so the gap, were made self-consistent with spin–orbit coupling, with no atom moved.", "The crystal has an inversion, which with time reversal keeps every level twofold, so no band's spins are split.", "Coordinates of k are in the reciprocal axes of the conventional cell.", "The remaining notes are on the crystal's structure and ground state.", "The gap in r²SCAN+rVV10 is typically 20 to 30% too narrow, by our tests."], "structure": {"cell": {"a": 6.15, "c": 15.888}, "sites": [["Cs", "8g", 0, 0.5, 0.1301], ["H", "4e", 0, 0, 0.1753], ["Se", "2a", 0, 0, 0], ["S", "4e", 0, 0, 0.2612]], "relaxed_in": "r²SCAN+rVV10", "starting_structure": "a calculated one from the Alexandria database"}, "values": {"r²SCAN_gap_without_the_coupling_eV": 2.41, "r²SCAN_gap_with_the_coupling_eV": 2.38, "valence_top_at": "zone-boundary point k = (0.5, 0.5, 0)", "conduction_bottom_at": "Γ", "valence_split_off_energy_eV": 0.24, "valence_spin_splitting_meV": 0, "valence_spin_splitting_coefficient_α_eV_Å": 0, "conduction_spin_splitting_meV": 0, "conduction_spin_splitting_coefficient_α_eV_Å": 0}, "ground_state": {"method": "r²SCAN+rVV10", "program": "dft", "energy_above_hull_meV_per_atom": 29, "magnetic_order": "none"}, "notes_on_the_results": {"notes": ["Without the coupling, the valence edge at the zone-boundary point k = (0.5, 0.5, 0) has three levels within 261 meV. With it, the second pair of levels there lies 151 meV lower than the first, and the third 374 meV lower. That fits one threefold level which the crystal field has split, with a split-off energy of 239 meV, though the levels' orbitals weren't examined.", "Without the coupling, the conduction edge isn't a threefold level that lies clear of the other bands, so it gets no split-off energy."]}, "run_times": {"this_property": ["r²SCAN single point, 2 runs (9 atoms): 8 s (147 k-points) and 11 s (32 k-points) on 4 vCPUs (Intel Xeon).", "r²SCAN single point with band energies, 2 runs (9 atoms, 32 k-points): 10 s (bands at 18 k-points) and 14 s (bands at 40 k-points) on 4 vCPUs (Intel Xeon).", "r²SCAN+SOC single point with band energies (9 atoms, 32 k-points, with a search for the band edges over many further k-points): 14 s on 16 vCPUs (Intel Xeon).", "Together these used 6.6 vCPU-minutes."]}}